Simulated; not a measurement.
{"formula": "RbCmS4", "space_group": "P4/nbm", "property": "band gap", "method": {"name": "HSE06, without phonons or spin–orbit coupling, but for the values that name the coupling", "program": "dft", "known_error": "We have no test on such magnets, and in our tests on four magnetic dioxides of actinides HSE06 missed the measured gap by 0.3 eV on average."}, "notes": ["HSE06's band edges were sought on its k-mesh, at points where the ground state's bands lie at or near their edges, and where its own levels pointed to a narrower gap. So a place that symmetry doesn't fix is usually taken from those bands, and is only rough.", "That is with the moments along c, and is only an estimate, since a magnet's band edges may be other states in the two methods.", "Coordinates of k are in the reciprocal axes of the conventional cell.", "The remaining notes are on the crystal's structure and ground state.", "Nearly all the compounds of Cm from which the hull is built are copies of like elements' compounds, so a missing competing phase is likelier than usual.", "r²SCAN+rVV10 can choose the wrong magnetic order, or give one to a crystal that really has none."], "values": {"band_gap_eV": 2.11, "gap_type": "indirect", "valence_top_at": "Γ", "conduction_bottom_at": "near k = (0.29, 0.29, 0)", "least_direct_gap_eV": 2.61, "least_direct_gap_at": "Γ", "band_gap_with_spin_orbit_eV": 2.06}, "structure": {"origin_choice": 2, "cell": {"a": 5.997, "c": 8.214}, "sites": [["Rb", "2a", 0.25, 0.25, 0], ["Cm", "2b", 0.25, 0.25, 0.5], ["S", "8m", 0.1259, 0.8741, 0.2985]], "relaxed_in": "r²SCAN+rVV10", "starting_structure": "a guess, made by putting other elements into another crystal's structure, with its cell estimated from like compounds, by learned potentials and a fit to DFT's volumes"}, "ground_state": {"method": "r²SCAN+rVV10", "program": "dft", "energy_above_hull_meV_per_atom": 2, "band_gap_eV": 1.45, "band_gap_with_spin_orbit_eV": 1.41, "magnetic_order": "antiferromagnetic"}, "notes_on_the_results": {"notes": ["The gap with spin–orbit coupling is HSE06's, less the 0.05 eV that the coupling takes from the gap in r²SCAN+rVV10 on this structure."]}, "run_times": {"this_property": ["HSE06 single point with band energies (12 atoms, 32 k-points, bands at 1 k-point, spin-polarised): 2.5 min on 16 vCPUs (Intel Xeon)."]}}